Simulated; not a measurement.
{"defect": "In in place of Si", "place": "2.0 Å into the Si from interface 1, the (001) interface of Si₀.₇₅Ge₀.₂₅ under Si", "stack": "Si₀.₇₅Ge₀.₂₅ on Si(001)", "series": ["an impurity on one Si site of Si (at atom Si140) in a stack of Si₀.₇₅Ge₀.₂₅ on Si(001), by its element"], "model": "The clean cell has 240 atoms and is 12.2 × 12.2 Å in the plane. It repeats 17 Å of Si₀.₇₅Ge₀.₂₅ and 16 Å of Si, with no vacuum. The cell is a coherent (001) superlattice of 17 Å of Si₀.₇₅Ge₀.₂₅ and 16 Å of Si, with Si's r²SCAN lattice constant in the plane (a = 5.444 Å). The Si₀.₇₅Ge₀.₂₅ is compressed by 0.9%. The alloy is quasi-random, with nearly its mean composition in each plane, and its band edges are those of a small cell that was chosen to match larger random ones'. It was built from the ideal lattices, and r²SCAN relaxed its atoms and, with the alloy ordered, its period.", "method": "Plane-wave PAW DFT in our DFT code, with waves that fade out about a cutoff of 510 eV and end at 561, the one k-point (¼, ¼, ¼) and 0.01 eV of Gaussian smearing. The meta-GGA r²SCAN and the screened hybrid HSE06 each relaxed all the atoms, at a fixed lattice. The learned potential PET-MAD, which knows no charge, relaxed 46 starts near this site and proposed 10 forms. Rough neutral single points, and then the relaxed states' orbitals, suggested which charges could be stable with the Fermi level between about -0.3 and 1.1 eV on HSE06's scale below. No charge past ±4 was tried, nor past ±2 in a cell that differs from the clean one only by an O atom or an added H. r²SCAN relaxed the likeliest forms, and some that were built by rule, with the charge +1, 0 or −1. In each charge that it held, it also relaxed any new form among the lowest two that another learned potential found from those forms and 32 or more distortions. That search had two rounds, whose starts and forms are counted together, repeats included. The second had more and other distortions, and handed up to twice as many forms to r²SCAN. HSE06 relaxed the lowest of them and further starts, with the charge +1, 0 or −1. Each charge's lowest state was then solved again, in every functional, with a free spin and a search for lower electronic states. A charge counts only if it stays at the defect. Its periodic images are removed by this study's own solution of Komsa and Pasquarello's model, with a Gaussian charge and a fitted dipole between layers of calculated permittivity, lined up at the far atoms. As a check, HSE06 relaxed each state again in a cell of twice the area, without that search. A layer's band edges are calculated apart, in the same functional on a k-mesh, and lined up by the potential at its inner atoms. They are the bulk material's, and lack a thin layer's confinement, though a monolayer's are those of the lone sheet. A crystal's have r²SCAN's shift from spin–orbit coupling, which nothing else has, and a glass's lie in the tails of its bands. No energy has vibrations or temperature.", "known_errors": "Against 10 measured levels of dangling bonds at Si and SiC under SiO₂, HSE06 was 0.58 eV off on average (28% of the gap). That failed our check, as it did no better between like cases than predicting no change. On Si its +1/0 levels were on average 0.31 eV too low (28%), and its 0/−1 levels 0.13 eV too high (12%). On SiC those of a C adatom over a second-layer C, which may not be the measured centre, were 2.01 eV too high (62%). Against 46 measured levels of main-group defects in bulk crystals, placed in the middle of such stacks' channels, HSE06 gave a value for 43, and was 0.13 eV off on average (7% of the gap). That missed our marks, but beat predicting no change between like cases. Against 24 measured levels of transition metals placed likewise, HSE06 was 0.18 eV off on average (13% of the gap). That passed our check. Against 7 measured valence offsets of heterojunctions, HSE06 was 0.12 eV off on average (23% of their size). That missed our marks, but beat predicting no change between like cases. HSE06's isotropic hyperfine couplings were a median of 22% from 9 measured ones. That missed our marks, but beat predicting no change between like cases. This stack's HSE06 barrier for holes from Si₀.₇₅Ge₀.₂₅ into Si, as a mean over its interfaces, is 0.04 eV (21%) over the median of 4 laboratories' measurements. A 4×4 k-mesh moved r²SCAN's formation energies of seven defects by up to 0.03 eV (about 1%) in a stack on Si that is 12 Å wide, and a Si vacancy's by 0.18 eV (about 5%) in one of 11 Å. The search for forms had one round unless the method says two, and it can miss a lower one, above all in a glass. After one round, a harder search put some charge over 0.1 eV lower in r²SCAN in 18 of 70 random defects, by 0.55 eV on average (19% of those formation energies) and up to 1.3. After two, a third round did so in 8 of 50 others, by 0.47 eV on average (23% of those formation energies) and up to 1.0. A state with fewer than two unpaired electrons had our DFT code's light search for lower electronic states, and its standard one lowered none of 180 such states. In 139 defects, VASP's r²SCAN levels on the same structures differed by 0.02 eV on average (0.8% of the first layer's HSE06 gap).", "notes": ["In HSE06's charge 0 the unpaired carrier is diffuse, with 45% of its spin near the defect and at most 10% on any atom, and the level 0/−1 lies near or past a band edge. So that may be a shallow state which this small cell confines, and whose depth it can't give.", "At a level outside the gap of Si₀.₇₅Ge₀.₂₅, one of the two charges would in time give its carrier to those bands. It stays at the defect here, since this thin cell's gap is wider or its own atoms hold it."], "conventions": "Edges, levels and orbitals count from each functional's own valence edge of Si₀.₇₅Ge₀.₂₅, where that layer comes nearest to the defect. A formation energy has the Fermi level there, and exchanges atoms with tetragonal In and Si. A solid element has its r²SCAN structure, a dense k-mesh, and no spin unless it's Cr, Mn, Fe, Co or Ni. A hybrid's energy for a metal is a doubtful zero, as the program often warned there of an unstable state, and its search lowered Co and Ni by 0.1 to 0.3 eV an atom. Atoms keep their numbers in the clean stack. The near atoms' places count from the defect's centre, with z across the layers. Each is at its periodic image nearest that, so a bond may cross the cell's edge. An IAO charge is an atom's charge in our DFT code's intrinsic atomic orbitals. A distortion includes any shift of whole layers against each other, which so small a cell can exaggerate.", "the_site_in_the_clean_stack_in_HSE06": {"atoms": [{"atom": "Si140", "bonds_angstrom": ["Si 2.354", "Si 2.355", "Si 2.359", "Si 2.362"], "bond_angles_degrees": [108.4, 109.5, 109.5, 109.5, 109.8, 110.1], "iao_charge": 0.0}]}, "band_edges_eV": {"HSE06": {"Si₀.₇₅Ge₀.₂₅": {"valence": 0.0, "conduction": 0.91}, "Si": {"valence": -0.26, "conduction": 0.86}}, "HISS": {"Si₀.₇₅Ge₀.₂₅": {"valence": 0.0, "conduction": 1.17}, "Si": {"valence": -0.28, "conduction": 1.12}}, "TASK": {"Si₀.₇₅Ge₀.₂₅": {"valence": 0.0, "conduction": 0.83}, "Si": {"valence": -0.25, "conduction": 0.75}}, "r²SCAN": {"Si₀.₇₅Ge₀.₂₅": {"valence": 0.0, "conduction": 0.57}, "Si": {"valence": -0.24, "conduction": 0.52}}, "G₀W₀ from HSE06, in the bulk crystal, on HSE06's scale, with no like correction to the defect's levels": {"known_error": "G₀W₀'s edges aren't shown to be better than the hybrids'. It has no vertex terms or vibrations, its gap of Si is 1.41 eV, or 26% over the 1.12 measured at room temperature, and a start from r²SCAN made seven crystals' gaps 6 to 15% narrower.", "Si₀.₇₅Ge₀.₂₅": {"valence": -0.55, "conduction": 0.62}, "Si": {"valence": -0.81, "conduction": 0.6}}}, "lowest held charges as the Fermi level rises through the gap of Si₀.₇₅Ge₀.₂₅": {"HSE06": ["−1"], "HISS": ["−1"], "TASK": ["−1"], "r²SCAN": ["−1"]}, "charge_transition_levels": [{"charges": "0/−1", "eV": {"HSE06": -0.08, "HISS": -0.04, "TASK": -0.16}, "against Si₀.₇₅Ge₀.₂₅": {"under the valence edge": ["HSE06", "HISS", "TASK"]}, "in_HSE06": {"both_charges_can_be_the_lowest": true, "mass_weighted_distortion_angstrom_root_u": 1.2, "from the edges of Si₀.₇₅Ge₀.₂₅, eV": {"over_valence": -0.08, "under_conduction": 0.99}, "from the edges of Si, eV": {"over_valence": 0.18, "under_conduction": 0.95}, "at the fixed atoms of charge 0": {"vertical_level_eV": -0.03, "relaxation_energy_eV": 0.05}, "eV in a cell of twice the area": -0.1}}], "charge_states": [{"charge": "0", "formation_energy_eV": {"HSE06": 1.77, "HISS": 1.83}, "in_HSE06": {"net_spin_moment_mu_B": 1, "atoms": [{"atom": "In241", "bonds_angstrom": {"Si145": 2.514, "Si125": 2.516, "Si150": 2.558, "Si130": 2.562}, "bond_angles_degrees": [105.0, 109.4, 109.9, 110.4, 110.5, 111.5], "iao_charge": -0.06}], "new_bonds_angstrom": {"Si125–In241": 2.52, "Si130–In241": 2.56, "Si145–In241": 2.51, "Si150–In241": 2.56}, "largest_move_of_a_host_atom_angstrom": {"within 5 Å": 0.19, "beyond": 0.06}, "hirshfeld_spins": {"Si130": 0.1, "In241": 0.09, "Si150": 0.09, "Ge120": 0.04}, "hyperfine_couplings_MHz": [{"atom": "In241", "isotope": "In-115", "isotropic": -91.8, "principal_values": [-145.2, -144.6, 14.3]}, {"atom": "Si130", "isotope": "Si-29", "isotropic": -18.0, "principal_values": [-50.7, -2.1, -1.2]}, {"atom": "Si150", "isotope": "Si-29", "isotropic": -19.8, "principal_values": [-48.4, -5.9, -5.1]}, {"atom": "Si109", "isotope": "Si-29", "isotropic": -7.6, "principal_values": [-18.6, -2.5, -1.9]}], "localised_orbitals": [{"eV": -0.04, "spin": "down", "filling": 0.0, "share_on_the_near_atoms": 0.43, "largest_shares": {"Si130": 0.09, "Si150": 0.08, "In241": 0.08, "Ge120": 0.03}}], "included_correction_for_periodic_images_eV": 0.0, "near_atoms_angstrom": {"In241": [0.0, 0.0, 0.0], "Si145": [-1.92, -0.69, 1.47], "Si125": [-0.62, 1.94, -1.47], "Si150": [2.02, 0.59, 1.46], "Si130": [0.77, -1.99, -1.42], "Ge120": [-1.17, -2.47, -2.71], "Si131": [-1.19, 3.67, 0.0], "Si156": [1.26, 2.41, 2.74], "Si135": [-3.67, -1.24, 0.03], "Si155": [-2.45, 1.18, 2.77], "Si115": [-2.44, 1.27, -2.75], "Si116": [1.25, 2.43, -2.78], "Si133": [3.73, 1.18, 0.0], "Si160": [-1.22, -2.49, 2.77], "Si152": [2.49, -1.27, 2.77], "Si132": [1.27, -3.73, 0.03], "Si112": [2.51, -1.27, -2.77]}}, "change of HSE06's formation energy in a cell of twice the area, eV": 0.02}, {"charge": "−1", "formation_energy_eV": {"HSE06": 1.69, "HISS": 1.79, "r²SCAN": 1.37}, "in_HSE06": {"net_spin_moment_mu_B": 0, "atoms": [{"atom": "In241", "bonds_angstrom": {"Si130": 2.516, "Si150": 2.518, "Si145": 2.521, "Si125": 2.523}, "bond_angles_degrees": [108.2, 109.3, 109.4, 109.7, 110.0, 110.3], "iao_charge": -0.1}], "new_bonds_angstrom": {"Si125–In241": 2.52, "Si130–In241": 2.52, "Si145–In241": 2.52, "Si150–In241": 2.52}, "largest_move_of_a_host_atom_angstrom": {"within 5 Å": 0.17, "beyond": 0.05}, "included_correction_for_periodic_images_eV": 0.05, "near_atoms_angstrom": {"In241": [0.03, -0.01, 0.0], "Si145": [-1.92, -0.68, 1.46], "Si125": [-0.62, 1.94, -1.46], "Si130": [0.72, -1.97, -1.42], "Si150": [1.98, 0.63, 1.46], "Si131": [-1.19, 3.67, 0.0], "Si155": [-2.43, 1.19, 2.76], "Si135": [-3.67, -1.24, 0.03], "Si115": [-2.44, 1.26, -2.74], "Si116": [1.25, 2.42, -2.77], "Ge120": [-1.17, -2.51, -2.74], "Si156": [1.28, 2.43, 2.76], "Si160": [-1.22, -2.48, 2.76], "Si133": [3.73, 1.18, 0.02], "Si152": [2.5, -1.24, 2.76], "Si132": [1.26, -3.73, 0.01], "Si112": [2.49, -1.29, -2.76]}}, "change of HSE06's formation energy in a cell of twice the area, eV": 0.0}], "charges_tried_and_not_held": {"HSE06": {"+1": "a hole lay in the stack's own filled states, wholly or in part"}, "r²SCAN": {"+1": "a hole lay in the stack's own filled states, wholly or in part", "0": "a hole lay in the stack's own filled states, wholly or in part"}}, "agreement_of_the_functionals": {"formation_energies_of_one_sign": "2 of 2"}, "run_times": ["r²SCAN relaxation in our DFT code (240 atoms): 38 s on 16 vCPUs (AMD EPYC).", "search of the defect's forms with the learned potential PET-MAD, 2 runs (240 atoms): 230 to 232 s each on 16 vCPUs (AMD EPYC).", "r²SCAN single point with a search for lower states in our DFT code (240 atoms): 121 s on 16 vCPUs (AMD EPYC).", "r²SCAN rough single points on the proposed forms in our DFT code, 2 runs (240 atoms): 32 to 143 s each on 16 vCPUs (AMD EPYC 9755, Intel Xeon 6975P-C).", "r²SCAN relaxation in our DFT code, 14 runs (240 atoms): 10 to 17 s each on one H100.", "relaxations with a learned potential, and not DFT, 2 runs (240 atoms): 5 to 11 s each on one shared H100.", "r²SCAN single point with a search for lower states in our DFT code (240 atoms): 16 s on one H100.", "HSE06 relaxation in our DFT code, 2 runs (240 to 480 atoms): 15 to 34 s each on one H200.", "HSE06 single point with a search for lower states in our DFT code (240 atoms): 36 s on one H200.", "HSE06 relaxation in our DFT code, 5 runs (240 to 480 atoms): 17 to 67 s each on one H100.", "HSE06 single point with a search for lower states in our DFT code, 4 runs (240 atoms): 38 to 46 s each on one H100.", "HISS single point with a search for lower states in our DFT code, 2 runs (240 atoms): 53 to 56 s each on one H100.", "HISS single point with a search for lower states in our DFT code (240 atoms): 59 s on one H200.", "TASK single point with a search for lower states in our DFT code, 2 runs (240 atoms): 15 to 18 s each on one H100.", "TASK single point with a search for lower states in our DFT code (240 atoms): 140 s on 16 vCPUs (AMD EPYC)."]}